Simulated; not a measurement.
{"formula": "Ag2BeSiS4", "space_group": "I-4", "property": "point defect", "of": {"defect": "P on Si's site"}, "method": {"name": "HSE06 supercell at one k-point, with the atoms held where r²SCAN left them after a search in PBEsol, and corrected for its size", "program": "VASP 6.6.1, with our DFT code for the band gap and the permittivities, and pydefect 0.10.1 for the correction", "known_error": "Twenty donors' levels were 0.13 eV from measured ones on average, but the eight deeper than 0.1 eV were 0.3 off and the worst 1.2."}, "notes": ["Charges from +1 to −3 were calculated, in a supercell of 48 atoms whose images lie 10.1 Å apart. There, at one mean-value k-point, away from Γ, VASP relaxed 17 defect structures with PBEsol, and then, with r²SCAN, the best at each charge that the defect held. A relaxation stops, often at its first step in the second functional, once it is predicted to gain under 4 meV more in the first or 8 meV in the second, and that gain is counted. One that runs out of steps may have up to 50 meV left. The size correction (after Kumagai and Oba) uses a static permittivity of 8.1 to 8.6 by axis.", "Only the nearest neighbours are listed, so longer bonds may be left out.", "The remaining notes are on the crystal's structure and ground state.", "r²SCAN puts Cu's and Ag's filled d levels too high, so such a compound's gap is typically 0.6 to 1.1 eV too narrow, and can close."], "caution": "Some of these results are doubtful; see the notes after them.", "values": {"host_band_gap_eV": 3.38, "stable_charges": [1, -1, -3], "further_charges_may_be_stable": true, "transition_levels": [{"charges": "+1/-1", "above_valence_band_eV": 2.21, "below_conduction_band_eV": 1.17}, {"charges": "-1/-3", "above_valence_band_eV": 3.22, "below_conduction_band_eV": 0.16}]}, "structure": {"cell": {"a": 5.63, "c": 9.646}, "sites": [["Ag", "2a", 0, 0, 0], ["Ag", "2c", 0, 0.5, 0.25], ["Be", "2b", 0, 0, 0.5], ["Si", "2d", 0, 0.5, 0.75], ["S", "8g", 0.1858, 0.25, 0.6232]], "relaxed_in": "r²SCAN", "starting_structure": "a calculated one from the Alexandria database"}, "ground_state": {"method": "r²SCAN", "program": "our DFT code", "energy_above_hull_meV_per_atom": 0, "magnetic_order": "none"}, "notes_on_the_results": {"notes": ["VASP then ran HSE06 on five of the defect's structures and on the perfect cell, with the atoms held. Those are the states that were stable in r²SCAN or might become so, and the hybrid hasn't tested any other charge. The valence-band top is the perfect cell's highest level, moved by r²SCAN's step from its k-point to the true top, and the gap of 3.4 eV is HSE06's by our DFT code.", "As the Fermi level rises through the gap, the defect's charge goes from +1 to −1, then −3. (+1/−1) lies 2.21 eV above the valence-band top and 1.17 eV below the conduction-band bottom. It takes more than one electron at once (negative U), and there the charge 0 lies 0.14 eV higher. (−1/−3) lies 3.22 eV above the valence-band top and 0.16 eV below the conduction-band bottom. It takes more than one electron at once, but there the charge −2 lies 0.04 eV higher, so near that a negative U isn't shown.", "Counting from the valence-band top, the study from r²SCAN's energies, in the same gap, has (+1/−1) at 2.16 eV; (−1/−2) at 3.15 eV; (−2/−3) at 3.26 eV.", "At a charge of +1, it has 4 S at 2.08 Å, where Si had 4 S at 2.14 Å. At a charge of −1, it has 4 S at 2.19 to 2.61 Å, where Si had 4 S at 2.14 Å, and lies 0.4 Å off the site. At a charge of −3, it has 2 S at 2.15 to 2.22 Å and 1 Ag at 2.39 Å, where Si had 4 S at 2.14 Å (of which 2 S are now 2.91 to 3.26 Å away), and lies 1.1 Å off the site, and one Ag atom has moved 1.6 Å towards the defect's site.", "That near the conduction-band bottom, and at so high a charge, (−1/−3) may not lie in the gap at all, given the error of the correction for the cell's size.", "HSE06 often makes so wide a gap too narrow, by a few tenths of an eV or, in the widest, by over 2 eV, so levels may lie further from one edge or both than is given, and one just inside the true gap may be missed."]}, "run_times": {"this_property": ["Our DFT code, r²SCAN single point (8 atoms, 4×4×4 k-mesh): 11 s on 4 vCPUs (AMD EPYC 7R43).", "Our DFT code, HSE06 single point with band energies (8 atoms, 4×4×4 k-mesh, bands at 1 k-point): 13 s on 16 vCPUs (AMD EPYC).", "Our DFT code, r²SCAN single point with band energies (8 atoms, 5×5×5 k-mesh, bands at 4 k-points): 7 s on 4 vCPUs (Intel Xeon 6975P-C).", "Our DFT code, r²SCAN DFPT Γ-point phonons, permittivity and Born charges with their ground state (8 atoms, 5×5×5 k-mesh, further k-points of its own for the field's response): 87 s on 4 vCPUs (Intel Xeon Platinum 8488C).", "pydefect, finite-size charge corrections, 22 runs: 2 to 3 s each on 4 vCPUs (AMD EPYC), summing to 45 s.", "Its runs, timed or not, include those on the perfect crystal, and the semilocal search for the defect's structures."]}}